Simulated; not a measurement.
{"formula": "CaZrMn4Si4", "space_group": "P4/mmm", "property": "magnetic moments under pressure", "method": {"name": "r²SCAN, from cells of slightly less and more volume with the shape and atoms relaxed, at 0 K", "program": "dft", "known_error": "In our tests of r²SCAN on three strongly magnetic metals, the net moment's fall with pressure was within 12% of the measured one in two of them, but three times too small in YFe₂, and in 29 crystals whose d ln m/d ln V was 1 or more, another meta-GGA found no magnetic order in half, and typically differed by a factor of two in the rest."}, "notes": ["r²SCAN can give V, Cr or Mn moments that are too large, or that the real metal lacks, and may then make it far too soft. In one test, on ten metals in which a third or more of the atoms were of those elements and had at least 1 μB, three bulk moduli were 24 to 43% below the measured ones, and the rest within 18%.", "The remaining notes are on the crystal's structure and ground state.", "r²SCAN can give a metal moments that are too large, or that the real one lacks, and can choose the wrong order."], "values": {"log_moment_slope_with_log_volume": 0.93, "hydrostatic_bulk_modulus_GPa": 127}, "structure": {"cell": {"a": 3.817, "c": 10.493}, "sites": [["Ca", "1a", 0, 0, 0], ["Zr", "1d", 0.5, 0.5, 0.5], ["Mn", "4i", 0, 0.5, 0.2565], ["Si", "2g", 0, 0, 0.3884], ["Si", "2h", 0.5, 0.5, 0.1212]], "relaxed_in": "r²SCAN", "starting_structure": "a calculated one, made by putting other elements into a structure from the Materials Project or the Crystallography Open Database and relaxing it with the learned potential PET-OMat"}, "ground_state": {"method": "r²SCAN", "program": "dft", "energy_above_hull_meV_per_atom": 44, "magnetic_order": "antiferromagnetic"}, "notes_on_the_results": {"notes": ["With 2% less and more volume (steps of 0.02 in ln V), and the shape and atoms relaxed, in the same magnetic order, the pressure changes by +2.67 and −2.42 GPa, which is a bulk modulus of 127 GPa. Each 1% of volume changes a by 0.32% and c by 0.37%.", "The integral of the spin density's size, which is 1.12 μB per atom, changes by −1.86% when squeezed and by +1.87% when stretched, so d ln m/d ln V is 0.93."]}, "run_times": {"this_property": ["r²SCAN relaxation in a fixed cell, 5 runs (10 atoms, 588 k-points, spin-polarised): from 19 s (2 steps) to 30 s (4 steps) on 16 vCPUs (AMD EPYC), summing to 2.1 min."]}}